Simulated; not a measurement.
{"formula": "Sr2SmCu2NbO8", "space_group": "I4/mcm", "property": "effective masses", "method": {"name": "r²SCAN without spin–orbit coupling or phonons, as the bare bands' conductivity masses, averaged over each edge's carriers at 300 K", "program": "Our DFT code and BoltzTraP2 26.3.1", "known_error": "We have no test on magnets, whose masses depend strongly on the functional."}, "notes": ["A carrier's mass is the harmonic mean over directions.", "The distance to the next band is the least at one k-point, among the states within 0.1 eV of the edge.", "Real 4f levels, which are left out, can lie within the gap, and then take the place of a band edge.", "The moments are held in their order, which a real crystal may have lost at 300 K. Another order, even of nearly the same energy, can halve or double a heavy mass.", "Values are capped at 50 mₑ. A heavier mass is only rough, and the interpolation's noise can make it far too light.", "Coordinates of k are in the reciprocal axes of the conventional cell.", "The remaining notes are on the crystal's structure and ground state.", "Sm is calculated as trivalent, with its 4f electrons held in the core, so their moment and levels are left out. Its PAW file is pslibrary's, regenerated with an added f projector that was set by agreement with VASP.", "Sm's empty 4f level may really lie below the conduction band, and narrow the gap.", "r²SCAN can choose the wrong magnetic order, or give one to a crystal that really has none."], "caution": "Some of these results are doubtful; see the notes after them.", "values": {"electron_mass_mₑ": 1.1, "electron_masses_by_direction_mₑ": {"in the ab plane": 0.75, "along c": 7.2}, "electron_density_of_states_mass_mₑ": 1.7, "effective_density_of_conduction_states_at_300_K_per_cm3": 5.6e+19, "conduction_bottom_at": "zone-boundary point k = (0.5, 0.5, 0)", "distance_to_the_next_conduction_band_of_its_spin_eV": 0.03, "hole_mass_mₑ": 0.63, "hole_masses_by_direction_mₑ": {"in the ab plane": 0.42, "along c": "over 50"}, "hole_density_of_states_mass_mₑ": 3.3, "effective_density_of_valence_states_at_300_K_per_cm3": 1.5e+20, "valence_top_at": "zone-boundary point k = (0.5, 0, 0.5)", "distance_to_the_next_valence_band_of_its_spin_eV": 0.0}, "structure": {"cell": {"a": 5.469, "c": 23.32}, "sites": [["Sr", "8g", 0, 0.5, 0.0996], ["Sm", "4b", 0, 0.5, 0.25], ["Cu", "8f", 0, 0, 0.1795], ["Nb", "4c", 0, 0, 0], ["O", "8f", 0, 0, 0.0836], ["O", "8h", 0.1838, 0.6838, 0], ["O", "16l", 0.2476, 0.7476, 0.3146]], "relaxed_in": "r²SCAN", "starting_structure": "a calculated one from the Materials Project"}, "ground_state": {"method": "r²SCAN", "program": "our DFT code", "energy_above_hull_meV_per_atom": 0, "magnetic_order_without_4f_moments": "antiferromagnetic"}, "notes_on_the_results": {"notes": ["Holes, whose edge lies at the zone-boundary point k = (0.5, 0, 0.5): 0.42 mₑ in the ab plane and 130 along c, with a harmonic mean of 0.63. Their density-of-states mass, with all bands and valleys, is 3.25 mₑ. Two bands of one spin meet at the edge.", "HSE06 puts the conduction bottom at Γ, so the electrons' masses may differ from these.", "The gap of these bands, 0.55 eV, is well under HSE06's, 2.59, but HSE06 can overstate the gaps of such compounds, so either may be the nearer.", "The remaining notes are on the crystal's structure and ground state.", "Without a U, the gap in r²SCAN of a compound with moments on an open d shell can be several times too narrow."]}, "run_times": {"this_property": ["Our DFT code, r²SCAN single point with band energies, 7 runs (28 atoms, 147 k-points, spin-polarised): from 20 s (bands at 1 k-point) to 2.1 min (bands at 320 k-points) on 16 vCPUs (AMD EPYC), summing to 8.6 min.", "BoltzTraP2, band interpolation and Boltzmann transport (28 atoms, 10 bands, 687 irreducible k-points): 19 s on 4 vCPUs (AMD EPYC).", "Together these used 2.3 vCPU-hours."]}}